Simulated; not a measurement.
{"formula": "La2Cu4GaSn3", "space_group": "P-4m2", "property": "Bader charges", "method": {"name": "r²SCAN, with Bader's analysis of the density", "program": "our DFT code", "known_error": "In our tests on over 100 crystals, our DFT code's and VASP's mean charges of an element differed by 0.01 e in the median, and by about 0.3 e at most, in perchlorates, where our DFT code's match a calculation with all the electrons."}, "notes": ["Sites are numbered by element in the order of the structure's list, and are given only where an element's atoms differ by 0.05 e or more.", "A Bader charge is not an oxidation state: in a salt it's usually smaller, and in an alloy it also counts how the atoms share the space.", "Our own script averages the atoms' charges, and gives any maximum of the density on a bond between two like atoms of a non-metal or metalloid to those atoms.", "Electrons between the atoms, as in an electride, count as an atom's unless the density has a maximum there.", "The values leave out spin–orbit coupling."], "values": {"mean_charges_e": {"La": 1.51, "Cu": -0.44, "Ga": -0.18, "Sn": -0.36}, "charges_of_unlike_sites_e": {"Cu1": -0.35, "Cu2": -0.34, "Cu3": -0.54, "Sn1": -0.21, "Sn2": -0.43}, "mean_basin_volumes_Å3": {"La": 23.0, "Cu": 16.9, "Ga": 19.3, "Sn": 24.5}}, "structure": {"cell": {"a": 4.414, "c": 10.594}, "sites": [["La", "2g", 0, 0.5, 0.2484], ["Cu", "1a", 0, 0, 0], ["Cu", "1b", 0.5, 0.5, 0], ["Cu", "2g", 0, 0.5, 0.6271], ["Ga", "1c", 0.5, 0.5, 0.5], ["Sn", "1d", 0, 0, 0.5], ["Sn", "2g", 0, 0.5, 0.8697]], "relaxed_in": "r²SCAN", "starting_structure": "a calculated one from the Alexandria database"}, "ground_state": {"method": "r²SCAN", "program": "our DFT code", "energy_above_hull_meV_per_atom": 0, "magnetic_order": "none"}, "run_times": {"this_property": ["Our DFT code, r²SCAN single point with Bader charges (10 atoms, 432 k-points): 63 s on 4 vCPUs (AMD EPYC)."]}}